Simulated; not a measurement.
{"series": "XPS lines: interstitial O in a stack of amorphous Al₂O₃ on amorphous InGa₃Zn₂O₈, by its depth at interface 2, amorphous InGa₃Zn₂O₈ over amorphous Al₂O₃", "what_changes": "its depth. The atom with the hole differs too, as each member says", "about": "These values are gathered from the members' own records, and the series may have further members that aren't given here. A pair of members is compared in the methods that have both. The methods disagree on it if two put it in opposite orders, each by more than any stated margin, and it's otherwise too close to tell if one is within that margin. Signs are counted likewise. A percentage is null where the mean size is within the margin. Agreement between methods doesn't show that they're right.", "quantities": [{"quantity": "the change that the defect makes in an atom's O 1s binding energy, in eV, with the defect in charge 0", "methods_and_checks": ["XPS binding energies by ΔSCF in VASP 6.6.1, with plane waves to 420 eV and PAW potentials, in the screened hybrid HSE06, the meta-GGA r²SCAN and the GGA PBEsol, each self-consistent. A binding energy is the total energy with one core electron taken from one atom, less the ground state's, with the atoms held. The valence electrons relax about the hole. The hole is spherical and has no spin, and the other core electrons are frozen, so there are no multiplets, spin–orbit splittings, satellites or widths. The structures were relaxed beforehand in our DFT code's HSE06. The runs have the one k-point (¼, ¼, ¼). The electron leaves the cell, and the hole's periodic images are removed by this study's own solution of Komsa and Pasquarello's model, with the layers' calculated optical permittivities. That leaves a lone hole at its nearest interface, with the thick layer on each side going on for ever, and with any layer of under 8.5 Å between them as it is. No layer has free carriers. The defect has the lowest form that a search found near its site, from starts that were built by rule or proposed by learned potentials. It's named as it was built, and its bonds show what it became. Only a few of the added and near atoms have a hole. Most near ones were picked for a bond to an added atom or for the largest change of their potential in our DFT code, so they aren't typical. Each charge has the spin that a search for lower electronic states found in our DFT code, and keeps it with the hole. Of the charges that stayed at the defect, those given are up to three that HSE06 has lowest as the Fermi level crosses the upper half of the gap of amorphous InGa₃Zn₂O₈, with the one at its top, and the neutral one of a bare O vacancy. None under −4 was tried, and those over +4 only for some impurities and added protons. The defect's own images are removed by that model too, with static permittivities, and its cell is lined up with the clean stack at the far atoms. Each binding energy is calculated as a difference from the same line in a gas, and put on an absolute scale by the measured O 1s at 539.9 eV in H₂O (as given in Huang, J. Chem. Theory Comput., 20, 7990, 2024). A shift uses no measured value. The valence edge of amorphous InGa₃Zn₂O₈ is its bulk's, at the layer's middle in the clean stack, in each functional's own bands, and a crystal's includes spin–orbit coupling. Its distance from this cell's last filled level is our DFT code's, with r²SCAN's for PBEsol. A measurement from the Fermi level is higher by that level's height over the edge. Against measurements, this study's HSE06 values (r²SCAN's at metals) were off on average by 0.32 eV (28.4%) in 55 shifts of atoms at interfaces or defects (with the right sign in 50 of the 51 of 0.3 eV or more), 0.33 eV (12.1%) in 16 shifts between layers (with the right sign in 16 of the 16 of 0.3 eV or more) and 0.42 eV (42% of a typical shift of 1 eV) in 38 lines counted from another element's or from a metal's Fermi level. Our marks are 25% with nine right signs in ten for each of the first two groups, and 0.5 eV for the third. By those, the first misses. Without GeO₂'s values, whose miss led us to change Ge's PAW file, the first group was 0.29 eV (26.6%) off, and the first misses. 49 more measured values have no calculated one. A measured peak's assignment to a bonding is itself often inferred, and some were measured on another shell, as Ga's and Ge's 3d. Of the shifts in the first two groups, O's 12 were 0.50 eV (32.1%) off. As a test of the frozen core, HSE06's shifts between gas molecules were set against all-electron ΔSCF in PySCF: O 1s was, on average over 15 shifts, 0.02 eV (1%) off. Each value is one atom's, in one small model, and atoms of one bonding differ by a few tenths of an eV in a glass. The core is frozen but for the hole."], "members": [{"member": "interstitial O, 5.8 Å into the amorphous InGa₃Zn₂O₈ from interface 1: O242, 0.0 Å from the defect's centre, with bonds to two In and one O", "note": "With the defect in charge 0, the added atom has displaced one of the stack's own, which leaves O242 as the interstitial, and the place and centre given are O242's; O242 lies 2.6 Å from its own site in the clean stack; 6 bonds beyond the defect's own atoms have formed or broken, so the changes include a rearrangement of the stack.", "HSE06": 1.56, "r²SCAN": 1.49, "PBEsol": 1.43}, {"member": "interstitial O, 2.9 Å into the amorphous Al₂O₃ from interface 2: O123, bonded to the added O, with bonds to two Al and one O", "note": "With the defect in charge 0, 4 bonds beyond the defect's own atoms have formed or broken, so the changes include a rearrangement of the stack.", "HSE06": 2.68, "r²SCAN": 2.56, "PBEsol": 2.46}, {"member": "interstitial O, 0.9 Å into the amorphous InGa₃Zn₂O₈ from interface 2: O135, bonded to the added O, with bonds to one Al, one Ga and one O"}]}, {"quantity": "the added atom's O 1s binding energy from the valence edge of amorphous InGa₃Zn₂O₈, in eV, with the defect in charge 0", "methods_and_checks": ["XPS binding energies by ΔSCF in VASP 6.6.1, with plane waves to 420 eV and PAW potentials, in the screened hybrid HSE06, the meta-GGA r²SCAN and the GGA PBEsol, each self-consistent. A binding energy is the total energy with one core electron taken from one atom, less the ground state's, with the atoms held. The valence electrons relax about the hole. The hole is spherical and has no spin, and the other core electrons are frozen, so there are no multiplets, spin–orbit splittings, satellites or widths. The structures were relaxed beforehand in our DFT code's HSE06. The runs have the one k-point (¼, ¼, ¼). The electron leaves the cell, and the hole's periodic images are removed by this study's own solution of Komsa and Pasquarello's model, with the layers' calculated optical permittivities. That leaves a lone hole at its nearest interface, with the thick layer on each side going on for ever, and with any layer of under 8.5 Å between them as it is. No layer has free carriers. The defect has the lowest form that a search found near its site, from starts that were built by rule or proposed by learned potentials. It's named as it was built, and its bonds show what it became. Only a few of the added and near atoms have a hole. Most near ones were picked for a bond to an added atom or for the largest change of their potential in our DFT code, so they aren't typical. Each charge has the spin that a search for lower electronic states found in our DFT code, and keeps it with the hole. Of the charges that stayed at the defect, those given are up to three that HSE06 has lowest as the Fermi level crosses the upper half of the gap of amorphous InGa₃Zn₂O₈, with the one at its top, and the neutral one of a bare O vacancy. None under −4 was tried, and those over +4 only for some impurities and added protons. The defect's own images are removed by that model too, with static permittivities, and its cell is lined up with the clean stack at the far atoms. Each binding energy is calculated as a difference from the same line in a gas, and put on an absolute scale by the measured O 1s at 539.9 eV in H₂O (as given in Huang, J. Chem. Theory Comput., 20, 7990, 2024). A shift uses no measured value. The valence edge of amorphous InGa₃Zn₂O₈ is its bulk's, at the layer's middle in the clean stack, in each functional's own bands, and a crystal's includes spin–orbit coupling. Its distance from this cell's last filled level is our DFT code's, with r²SCAN's for PBEsol. A measurement from the Fermi level is higher by that level's height over the edge. Against measurements, this study's HSE06 values (r²SCAN's at metals) were off on average by 0.32 eV (28.4%) in 55 shifts of atoms at interfaces or defects (with the right sign in 50 of the 51 of 0.3 eV or more), 0.33 eV (12.1%) in 16 shifts between layers (with the right sign in 16 of the 16 of 0.3 eV or more) and 0.42 eV (42% of a typical shift of 1 eV) in 38 lines counted from another element's or from a metal's Fermi level. Our marks are 25% with nine right signs in ten for each of the first two groups, and 0.5 eV for the third. By those, the first misses. Without GeO₂'s values, whose miss led us to change Ge's PAW file, the first group was 0.29 eV (26.6%) off, and the first misses. 49 more measured values have no calculated one. A measured peak's assignment to a bonding is itself often inferred, and some were measured on another shell, as Ga's and Ge's 3d. Of the shifts in the first two groups, O's 12 were 0.50 eV (32.1%) off. As a test of the frozen core, HSE06's shifts between gas molecules were set against all-electron ΔSCF in PySCF: O 1s was, on average over 15 shifts, 0.02 eV (1%) off. Each value is one atom's, in one small model, and atoms of one bonding differ by a few tenths of an eV in a glass. The core is frozen but for the hole."], "members": [{"member": "interstitial O, 5.8 Å into the amorphous InGa₃Zn₂O₈ from interface 1: O271, added, and now on one of the stack's own sites, with bonds to two In, one Ga and one Zn", "note": "With the defect in charge 0, the added atom has displaced one of the stack's own, which leaves O242 as the interstitial, and the place and centre given are O242's; O242 lies 2.6 Å from its own site in the clean stack; 6 bonds beyond the defect's own atoms have formed or broken, so the changes include a rearrangement of the stack.", "HSE06": 527.94, "r²SCAN": 528.78, "PBEsol": 529.13}, {"member": "interstitial O, 0.9 Å into the amorphous InGa₃Zn₂O₈ from interface 2: O271, added, with bonds to one Al, one Ga and one O"}]}, {"quantity": "the change that the defect makes in an atom's O 1s binding energy, in eV, with the defect in charge −2", "methods_and_checks": ["XPS binding energies by ΔSCF in VASP 6.6.1, with plane waves to 420 eV and PAW potentials, in the screened hybrid HSE06, the meta-GGA r²SCAN and the GGA PBEsol, each self-consistent. A binding energy is the total energy with one core electron taken from one atom, less the ground state's, with the atoms held. The valence electrons relax about the hole. The hole is spherical and has no spin, and the other core electrons are frozen, so there are no multiplets, spin–orbit splittings, satellites or widths. The structures were relaxed beforehand in our DFT code's HSE06. The runs have the one k-point (¼, ¼, ¼). The electron leaves the cell, and the hole's periodic images are removed by this study's own solution of Komsa and Pasquarello's model, with the layers' calculated optical permittivities. That leaves a lone hole at its nearest interface, with the thick layer on each side going on for ever, and with any layer of under 8.5 Å between them as it is. No layer has free carriers. The defect has the lowest form that a search found near its site, from starts that were built by rule or proposed by learned potentials. It's named as it was built, and its bonds show what it became. Only a few of the added and near atoms have a hole. Most near ones were picked for a bond to an added atom or for the largest change of their potential in our DFT code, so they aren't typical. Each charge has the spin that a search for lower electronic states found in our DFT code, and keeps it with the hole. Of the charges that stayed at the defect, those given are up to three that HSE06 has lowest as the Fermi level crosses the upper half of the gap of amorphous InGa₃Zn₂O₈, with the one at its top, and the neutral one of a bare O vacancy. None under −4 was tried, and those over +4 only for some impurities and added protons. The defect's own images are removed by that model too, with static permittivities, and its cell is lined up with the clean stack at the far atoms. Each binding energy is calculated as a difference from the same line in a gas, and put on an absolute scale by the measured O 1s at 539.9 eV in H₂O (as given in Huang, J. Chem. Theory Comput., 20, 7990, 2024). A shift uses no measured value. The valence edge of amorphous InGa₃Zn₂O₈ is its bulk's, at the layer's middle in the clean stack, in each functional's own bands, and a crystal's includes spin–orbit coupling. Its distance from this cell's last filled level is our DFT code's, with r²SCAN's for PBEsol. A measurement from the Fermi level is higher by that level's height over the edge. Against measurements, this study's HSE06 values (r²SCAN's at metals) were off on average by 0.32 eV (28.4%) in 55 shifts of atoms at interfaces or defects (with the right sign in 50 of the 51 of 0.3 eV or more), 0.33 eV (12.1%) in 16 shifts between layers (with the right sign in 16 of the 16 of 0.3 eV or more) and 0.42 eV (42% of a typical shift of 1 eV) in 38 lines counted from another element's or from a metal's Fermi level. Our marks are 25% with nine right signs in ten for each of the first two groups, and 0.5 eV for the third. By those, the first misses. Without GeO₂'s values, whose miss led us to change Ge's PAW file, the first group was 0.29 eV (26.6%) off, and the first misses. 49 more measured values have no calculated one. A measured peak's assignment to a bonding is itself often inferred, and some were measured on another shell, as Ga's and Ge's 3d. Of the shifts in the first two groups, O's 12 were 0.50 eV (32.1%) off. As a test of the frozen core, HSE06's shifts between gas molecules were set against all-electron ΔSCF in PySCF: O 1s was, on average over 15 shifts, 0.02 eV (1%) off. Each value is one atom's, in one small model, and atoms of one bonding differ by a few tenths of an eV in a glass. The core is frozen but for the hole."], "members": [{"member": "interstitial O, 2.8 Å into the amorphous Al₂O₃ from interface 2: O123, 2.5 Å from the defect's centre, with bonds to three Al", "note": "With the defect in charge −2, 6 bonds beyond the defect's own atoms have formed or broken, so the changes include a rearrangement of the stack.", "PBEsol": -0.9}, {"member": "interstitial O, 0.8 Å into the amorphous InGa₃Zn₂O₈ from interface 2: O135, 2.8 Å from the defect's centre, with bonds to two Ga and one Zn", "note": "With the defect in charge −2, the added atom has pushed one of the stack's own over 2 Å away; O135 lies 2.6 Å from its own site in the clean stack; 22 bonds beyond the defect's own atoms have formed or broken, so the changes include a rearrangement of the stack.", "PBEsol": -0.4}, {"member": "interstitial O, 6.5 Å into the amorphous InGa₃Zn₂O₈ from interface 2: O242, 3.0 Å from the defect's centre, with bonds to three Ga and one In", "note": "With the defect in charge −2, the added atom has pushed one of the stack's own over 2 Å away; O242 lies 3.0 Å from its own site in the clean stack; 12 bonds beyond the defect's own atoms have formed or broken, so the changes include a rearrangement of the stack."}]}, {"quantity": "the added atom's O 1s binding energy from the valence edge of amorphous InGa₃Zn₂O₈, in eV, with the defect in charge −2", "methods_and_checks": ["XPS binding energies by ΔSCF in VASP 6.6.1, with plane waves to 420 eV and PAW potentials, in the screened hybrid HSE06, the meta-GGA r²SCAN and the GGA PBEsol, each self-consistent. A binding energy is the total energy with one core electron taken from one atom, less the ground state's, with the atoms held. The valence electrons relax about the hole. The hole is spherical and has no spin, and the other core electrons are frozen, so there are no multiplets, spin–orbit splittings, satellites or widths. The structures were relaxed beforehand in our DFT code's HSE06. The runs have the one k-point (¼, ¼, ¼). The electron leaves the cell, and the hole's periodic images are removed by this study's own solution of Komsa and Pasquarello's model, with the layers' calculated optical permittivities. That leaves a lone hole at its nearest interface, with the thick layer on each side going on for ever, and with any layer of under 8.5 Å between them as it is. No layer has free carriers. The defect has the lowest form that a search found near its site, from starts that were built by rule or proposed by learned potentials. It's named as it was built, and its bonds show what it became. Only a few of the added and near atoms have a hole. Most near ones were picked for a bond to an added atom or for the largest change of their potential in our DFT code, so they aren't typical. Each charge has the spin that a search for lower electronic states found in our DFT code, and keeps it with the hole. Of the charges that stayed at the defect, those given are up to three that HSE06 has lowest as the Fermi level crosses the upper half of the gap of amorphous InGa₃Zn₂O₈, with the one at its top, and the neutral one of a bare O vacancy. None under −4 was tried, and those over +4 only for some impurities and added protons. The defect's own images are removed by that model too, with static permittivities, and its cell is lined up with the clean stack at the far atoms. Each binding energy is calculated as a difference from the same line in a gas, and put on an absolute scale by the measured O 1s at 539.9 eV in H₂O (as given in Huang, J. Chem. Theory Comput., 20, 7990, 2024). A shift uses no measured value. The valence edge of amorphous InGa₃Zn₂O₈ is its bulk's, at the layer's middle in the clean stack, in each functional's own bands, and a crystal's includes spin–orbit coupling. Its distance from this cell's last filled level is our DFT code's, with r²SCAN's for PBEsol. A measurement from the Fermi level is higher by that level's height over the edge. Against measurements, this study's HSE06 values (r²SCAN's at metals) were off on average by 0.32 eV (28.4%) in 55 shifts of atoms at interfaces or defects (with the right sign in 50 of the 51 of 0.3 eV or more), 0.33 eV (12.1%) in 16 shifts between layers (with the right sign in 16 of the 16 of 0.3 eV or more) and 0.42 eV (42% of a typical shift of 1 eV) in 38 lines counted from another element's or from a metal's Fermi level. Our marks are 25% with nine right signs in ten for each of the first two groups, and 0.5 eV for the third. By those, the first misses. Without GeO₂'s values, whose miss led us to change Ge's PAW file, the first group was 0.29 eV (26.6%) off, and the first misses. 49 more measured values have no calculated one. A measured peak's assignment to a bonding is itself often inferred, and some were measured on another shell, as Ga's and Ge's 3d. Of the shifts in the first two groups, O's 12 were 0.50 eV (32.1%) off. As a test of the frozen core, HSE06's shifts between gas molecules were set against all-electron ΔSCF in PySCF: O 1s was, on average over 15 shifts, 0.02 eV (1%) off. Each value is one atom's, in one small model, and atoms of one bonding differ by a few tenths of an eV in a glass. The core is frozen but for the hole."], "members": [{"member": "interstitial O, 0.8 Å into the amorphous InGa₃Zn₂O₈ from interface 2: O271, added, with bonds to two Ga and one Al", "note": "With the defect in charge −2, the added atom has pushed one of the stack's own over 2 Å away; O135 lies 2.6 Å from its own site in the clean stack; 22 bonds beyond the defect's own atoms have formed or broken, so the changes include a rearrangement of the stack."}, {"member": "interstitial O, 6.5 Å into the amorphous InGa₃Zn₂O₈ from interface 2: O271, added, with bonds to two In, one Ga and one Zn", "note": "With the defect in charge −2, the added atom has pushed one of the stack's own over 2 Å away; O242 lies 3.0 Å from its own site in the clean stack; 12 bonds beyond the defect's own atoms have formed or broken, so the changes include a rearrangement of the stack."}]}]}